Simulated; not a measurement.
{"formula": "Nb6VCu", "space_group": "I4/mmm", "property": "magnetic moments under pressure", "method": {"name": "r²SCAN, from cells of slightly less and more volume with the shape and atoms relaxed, at 0 K", "program": "dft", "known_error": "In our tests of r²SCAN on three strongly magnetic metals, the net moment's fall with pressure was within 12% of the measured one in two of them, but three times too small in YFe₂, and in 29 crystals whose d ln m/d ln V was 1 or more, another meta-GGA found no magnetic order in half, and typically differed by a factor of two in the rest."}, "notes": ["The remaining notes are on the crystal's structure and ground state.", "r²SCAN can give a metal moments that are too large, or that the real one lacks, and can choose the wrong order."], "values": {"log_moment_slope_with_log_volume": 3.68, "hydrostatic_bulk_modulus_GPa": 168}, "structure": {"cell": {"a": 4.628, "c": 12.581}, "sites": [["Nb", "4e", 0, 0, 0.2446], ["Nb", "8g", 0, 0.5, 0.1205], ["V", "2a", 0, 0, 0], ["Cu", "2b", 0, 0, 0.5]], "relaxed_in": "r²SCAN", "starting_structure": "a calculated one from the Alexandria database"}, "ground_state": {"method": "r²SCAN", "program": "dft", "energy_above_hull_meV_per_atom": 99, "magnetic_order": "antiferromagnetic"}, "notes_on_the_results": {"notes": ["With 2% less and more volume (steps of 0.02 in ln V), and the shape and atoms relaxed, in the same magnetic order, the pressure changes by +3.49 and −3.24 GPa, which is a bulk modulus of 168 GPa. Each 1% of volume changes a by 0.34% and c by 0.33%.", "The integral of the spin density's size, which is 0.20 μB per atom, changes by −7.50% when squeezed and by +7.21% when stretched, so d ln m/d ln V is 3.68."]}, "run_times": {"this_property": ["r²SCAN relaxation in a fixed cell, 6 runs (16 atoms, 320 k-points, spin-polarised): from 31 s (2 steps) to 1.8 min (3 steps) on 16 vCPUs, summing to 7.9 min."]}}